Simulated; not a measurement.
{"formula": "CuInSb2Se5", "space_group": "Cmc2_1", "property": "electric field gradients and quadrupole couplings", "method": {"name": "r²SCAN+rVV10", "program": "dft", "known_error": "In our tests on 74 crystals, 83 quadrupole couplings of various elements lay typically 10% from the measured ones, and within 25% four times in five, though small ones can be far off."}, "notes": ["The gradients are for atoms at rest. Vzz is the tensor's principal value of largest size. A coupling is the size of eQVzz/h, for the isotope's tabulated quadrupole moment Q (Stone, IAEA, INDC(NDS)-0833, 2021). A site's number counts its element's sites in the structure's order.", "Spin–orbit coupling is left out, which can move the gradients at and beside In and Sb. In our tests it moved some heavy elements' by next to nothing, and Bi's in Bi₂Se₃ by over half.", "The remaining notes are on the crystal's structure and ground state.", "r²SCAN+rVV10 puts Cu's and Ag's filled d levels too high, so such a compound's gap is typically 0.6 to 1.1 eV too narrow, and can close."], "structure": {"cell": {"a": 3.905, "b": 18.358, "c": 12.484}, "sites": [["Cu", "4a", 0, 0.0682, 0], ["In", "4a", 0, 0.2767, 0.4421], ["Sb", "4a", 0, 0.3981, 0.207], ["Sb", "4a", 0, 0.4061, 0.8025], ["Se", "4a", 0, 0.0051, 0.167], ["Se", "4a", 0, 0.1306, 0.4464], ["Se", "4a", 0, 0.189, 0.0748], ["Se", "4a", 0, 0.2082, 0.7778], ["Se", "4a", 0, 0.4622, 0.3993]], "relaxed_in": "r²SCAN+rVV10", "starting_structure": "a calculated one from the Alexandria database"}, "values": {"sites": {"Cu": {"Vzz_1e21_V_per_m2": -1.89, "asymmetry": 0.06, "Vzz_axis": "at 57° to its shortest bond (to Se)", "isotope": "63Cu", "quadrupole_coupling_size_MHz": 10.1, "highest_NQR_line_MHz": 5.03}, "In": {"Vzz_1e21_V_per_m2": 9.88, "asymmetry": 0.39, "isotope": "115In", "quadrupole_coupling_size_MHz": 184, "highest_NQR_line_MHz": 30.4}, "Sb1": {"Vzz_1e21_V_per_m2": -10.4, "asymmetry": 0.37, "isotope": "121Sb", "quadrupole_coupling_size_MHz": 136, "highest_NQR_line_MHz": 39.8}, "Sb2": {"Vzz_1e21_V_per_m2": -11.9, "asymmetry": 0.04, "isotope": "121Sb", "quadrupole_coupling_size_MHz": 156, "highest_NQR_line_MHz": 46.8}, "Se1": {"Vzz_1e21_V_per_m2": -13.9, "asymmetry": 0.25}, "Se2": {"Vzz_1e21_V_per_m2": -13.2, "asymmetry": 0.04}, "Se3": {"Vzz_1e21_V_per_m2": 10.5, "asymmetry": 0.72}, "Se4": {"Vzz_1e21_V_per_m2": -20.5, "asymmetry": 0.31}, "Se5": {"Vzz_1e21_V_per_m2": -28.8, "asymmetry": 0.26}}}, "ground_state": {"method": "r²SCAN+rVV10", "program": "dft", "energy_above_hull_meV_per_atom": 62, "magnetic_order": "none"}, "notes_on_the_results": {"notes": ["Among the atoms of Cu, Vzz lies along 2 different directions.", "By Löwdin's projections, Cu's d orbitals hold 9.78 electrons, and dxy + dx²−y² − (dxz + dyz)/2 − dz² is +0.01, with z along the axis of Vzz. These counts move charge from anions to cations, so they compare only between sites with like neighbours, and to about 0.03 electron. A positive imbalance makes Vzz more positive, but uneven p orbitals, which aren't counted, often outweigh it."]}, "run_times": {"this_property": ["r²SCAN+rVV10 single point with electric field gradients (18 atoms, 80 k-points): 24 s on 16 vCPUs (AMD EPYC).", "r²SCAN+rVV10 single point (18 atoms, 80 k-points): 38 s on 16 vCPUs (AMD EPYC).", "Together these used 17 vCPU-minutes."]}}